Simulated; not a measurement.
{"material": "amorphous Ge₂₄Te₄₀Se₃₆", "nominal_atomic_percent": {"Ge": 24.0, "Se": 36.0, "Te": 40.0}, "how_its_cells_were_made": "A learned potential (a NEP) cooled 6 melts of about 100 atoms (starting temperature 1200 K) at 0.7 K/ps, under 0.3 GPa, and another, PET-MAD, annealed them. VASP, in r²SCAN+rVV10 without spin, then relaxed each glass's atoms and volume at 0 K. The melts were cooled under a load, which was chosen to bring six trial glasses near their measured densities. So fast a quench leaves more disorder than a real glass has, and the composition may really crystallise or unmix.", "cell": "Number 6 of 6. One cell's values scatter about the glass's.", "atoms_in_the_cell": {"Ge": 24, "Se": 36, "Te": 40}, "structure": {"method": "A learned potential's quench, last relaxed in r²SCAN+rVV10 by our DFT code.", "cubic_cell_side_angstrom": 14.868, "positions_angstrom": {"Ge": [[4.25, 8.1, 13.8], [7.56, 9.13, 0.93], [5.2, 1.21, 11.84], [0.51, 13.51, 12.89], [12.5, 6.41, 4.56], [2.59, 7.68, 5.04], [12.04, 8.51, 0.6], [5.67, 14.0, 0.16], [9.4, 10.15, 5.38], [3.17, 9.2, 10.43], [4.65, 1.66, 8.18], [1.79, 0.34, 6.27], [9.93, 3.91, 1.83], [2.07, 13.21, 0.59], [6.16, 10.26, 9.01], [14.59, 6.29, 6.8], [9.63, 4.27, 4.29], [9.77, 0.94, 3.39], [9.22, 10.8, 8.94], [2.45, 6.66, 1.69], [7.56, 4.07, 7.35], [9.68, 12.51, 4.58], [12.15, 10.83, 3.19], [12.51, 0.36, 11.67]], "Se": [[0.94, 7.34, 3.38], [1.33, 9.53, 8.93], [10.72, 9.01, 3.73], [10.62, 9.71, 7.39], [5.18, 8.52, 7.69], [10.35, 6.14, 5.53], [4.49, 11.19, 10.4], [5.21, 13.77, 12.68], [2.0, 12.95, 7.12], [7.41, 12.0, 7.93], [10.82, 2.33, 5.02], [13.49, 8.17, 5.8], [7.36, 4.06, 4.98], [7.64, 12.91, 0.79], [3.7, 8.6, 1.17], [12.99, 13.45, 13.2], [11.47, 13.5, 5.8], [4.68, 6.62, 4.45], [1.03, 5.98, 14.87], [4.59, 7.44, 9.72], [2.29, 8.55, 12.5], [1.69, 0.3, 14.18], [2.05, 6.57, 7.09], [4.17, 12.86, 1.57], [6.04, 0.48, 9.72], [13.89, 4.6, 5.28], [3.26, 2.44, 11.43], [13.55, 10.21, 1.41], [10.51, 12.32, 2.34], [1.41, 11.55, 13.91], [14.59, 1.55, 11.57], [4.92, 5.84, 13.39], [8.22, 14.35, 4.52], [8.32, 2.15, 1.96], [5.37, 0.41, 6.3], [7.94, 9.3, 10.27]], "Te": [[1.15, 13.53, 10.36], [0.59, 5.41, 10.89], [0.71, 1.05, 2.75], [10.54, 1.75, 12.53], [12.33, 2.92, 1.43], [14.35, 0.99, 5.23], [6.23, 9.78, 13.59], [9.29, 14.35, 13.86], [13.11, 2.06, 8.32], [13.28, 7.66, 13.26], [13.93, 3.84, 12.53], [14.72, 11.07, 10.29], [11.9, 14.43, 9.23], [11.15, 7.81, 11.57], [0.51, 13.17, 2.64], [3.82, 4.8, 2.9], [12.53, 6.3, 1.94], [2.74, 4.43, 13.32], [10.48, 5.06, 11.68], [8.08, 13.06, 11.73], [7.82, 5.38, 10.91], [2.07, 1.73, 8.44], [3.57, 1.0, 4.52], [13.3, 11.79, 5.34], [7.12, 8.99, 5.03], [13.42, 6.31, 9.11], [9.84, 9.62, 14.55], [11.65, 0.19, 1.73], [7.16, 6.69, 1.75], [8.97, 5.55, 0.03], [8.93, 2.07, 8.37], [2.41, 10.2, 4.39], [6.71, 2.61, 13.45], [11.06, 3.84, 8.57], [3.93, 11.94, 5.83], [10.61, 12.02, 10.77], [5.1, 1.65, 0.57], [8.44, 6.31, 8.4], [5.11, 4.19, 8.07], [6.88, 10.78, 2.89]]}}, "density": {"method": "The volume that VASP's r²SCAN+rVV10 gave after the learned potential's quench.", "known_error": "It was about 4% under the measured density in 32 chalcogenide glasses and films.", "g_per_cm3": 4.9}, "thermal_conductivity": {"method": "Calculated by the harmonic theory of Allen and Feldman, in r²SCAN+rVV10 without spin, by our plane-wave PAW DFT code. That relaxed the cell's atoms again at its volume, to 0.003 eV/Å, and found its force constants by perturbation theory, at 300 eV and Γ. They were interpolated to 4×4×4 wavevectors. The long-ranged forces of the Born charges are left out in this cell, where the filled and empty levels at that k-point, which may be a defect's, lie within 0.5 eV, and the levels there are smeared by 0.05 eV. A mode's diffusivity sums its couplings to the others by the heat flux, and we gave that sum's delta function a Gaussian's standard deviation of 0.33 meV, which is four spacings of the lower half of the modes. The modes have Bose–Einstein statistics, and the structure is frozen at every temperature. Anharmonicity, the long free paths of sound waves, any electrons' heat and a film's interfaces are left out.", "known_error": "It usually reads low, and it failed its check on changes. For about 35 chalcogenide glasses and films at room temperature, it gave a median of about 0.75 of the measured value, and 0.6 to 1.15 for eight in ten. Most bulk selenides read about 0.7, as did Ge₂Sb₂Te₅, the best-measured film, while one laboratory's films and two Te-rich glasses mostly read high. It followed the changes among bulk Ge–Ga–Se glasses, but among like tellurides it did worse than assuming none. Other temperatures are unchecked, and many such glasses soften or crystallise below 600 K.", "cautions": ["Some of these results are doubtful; see the notes after them."], "at_300_k_w_per_m_k": 0.118, "along_x_y_and_z_at_300_k_w_per_m_k": [0.117, 0.112, 0.127], "by_temperature_w_per_m_k": {"100 K": 0.111, "150 K": 0.115, "200 K": 0.117, "250 K": 0.118, "300 K": 0.118, "400 K": 0.119, "500 K": 0.119, "600 K": 0.119}, "notes_on_the_results": {"cautions": ["In this cell, some interpolated modes away from Γ are imaginary, and are left out."]}}, "run_times": ["r²SCAN+rVV10 relaxation, perturbation theory and Allen–Feldman sums in our DFT code (100 atoms): 3,755 s on 16 vCPUs (AMD EPYC)."]}